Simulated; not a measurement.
{"material": "TiCo₃ on 4H-SiC(0001)", "family": "contacts to silicon carbide", "design": {"semiconductor": "4H-SiC", "face": "(0001)", "contact": "TiCo3"}, "name": "TiCo₃ on 4H-SiC(0001)", "semiconductor": "4H-SiC", "semiconductor_face": "(0001)", "contact": "TiCo3", "contact_structure": "relaxed from COD 1523987", "contact_space_group": "Pm-3m", "spin": "collinear, started from parallel moments", "terminating_element": null, "segregated_element": null, "method": "Periodic cells of alternating semiconductor and contact, each with two interfaces and its own orientation of the contact, which takes the strain. The learned potential PET-MAD chose each cell's endings and arrangement. Our DFT code then relaxed all but the semiconductor's middle in r²SCAN (PAW, 480 eV). A barrier joins r²SCAN's Fermi level to the bulk's HSE06 band edges through the electrostatic potential in that middle, with spin–orbit coupling in the valence edge. It is the named face's, and the interface energy is the mean of that face's and the opposite one's. The interface energy is against the bulk semiconductor and the strained contact, whose strain energy is r²SCAN's, at the chemical potentials given, which are in the middle of any range that is left free, and against the pure element for any added atoms. What any stress in that crystal adds to their difference is taken out. The comparison with measurements doesn't test that strain energy. The interface energy with no reservoir has each cell at the potentials that favour it least, of those that the two crystals allow. A relaxation has settled once its forces are under 0.12 eV/Å and the next step promises under 0.03 eV, or once they are under 0.35 eV/Å and two steps have gained under 0.03 eV.", "check_against_measurements": {"summary": "This method failed its comparison with measurements on such contacts. Against 8 published barriers of cleanly laid or reacted contacts on bare 6H-SiC, it was 0.39 eV off (root mean square), and 0.18 eV too high on average. Seven more, on oxygen-covered 3C-SiC, were 0.71 eV too low. Over all 15, the difference between two contacts was 0.51 eV off, which is worse than the 0.41 eV of predicting none, and had the right sign in only 12 of 23 pairs that differ by 0.2 eV or more. Most compounds, and interface energies, are unchecked. The calculated gaps are 0.11 to 0.14 eV under the measured ones in Hara's thesis (Kyoto University). So these values are this method's, and aren't known to be a real contact's.", "properties": {}}, "notes": ["with one cell, the barrier is that of the arrangement found, and another search could give a different one", "on this polar face the barrier is rough, as the potential's slope in the semiconductor's middle is followed in a straight line to the face", "every interface is clean and at 0 K; the search lets the outer 3 to 4 Å of each crystal mix, which for a reactive metal can take up most or all of the contact, as that may be only 11 Å thick", "the search is short and can miss the lowest arrangement, and the barriers have no image lowering or band bending", "the k-mesh is shifted to leave out the zone's centre, so states at a band's very edge aren't sampled; a negative barrier means that the Fermi level lies in the band, and its size is rough", "VASP supplied the band edges' small steps from the k-mesh to the true extrema, and the spin–orbit shift", "the search could add or remove outer atoms, so the element that meets the contact needn't be the one that usually ends this face"], "electron_barrier_eV": 1.27, "hole_barrier_eV": 1.87, "hse06_band_gap_eV": 3.14, "interface_energy_J_per_m2": 1.11, "interface_energy_with_no_reservoir_J_per_m2": 1.46, "values_are": "means over the cells", "cells_without_a_result": 0, "barrier_standard_error_eV": 0.27, "barrier_standard_error_is": "from the 0.27 eV by which such a contact's cells usually scatter", "chemical_potentials_against_the_elements_eV": {"Si": -0.36, "C": -0.36, "Ti": -0.37, "Co": -0.12}, "cells": [{"contact_face": "(100)", "contact_strains_percent": [5.0, 1.1], "area_angstrom2": 41.0, "formula": "C46Co36Si50Ti13", "electron_barrier_eV": 1.27, "hole_barrier_eV": 1.87, "interface_energy_J_per_m2": 1.11, "rough_electron_barrier_at_the_opposite_face_eV": 0.46, "k_mesh": [6, 4, 1], "largest_force_eV_per_angstrom": 0.107, "relaxation_settled": true, "thickest_mixed_layer_angstrom": 0.3, "contact_atoms": 49, "contact_atoms_over_3.6_angstrom_from_the_semiconductors": 27, "structure_from_the_learned_potential": {"lattice_angstrom": [[0.0, 5.327, 0.0], [-7.689, -2.664, 0.0], [-2.697, -0.093, 38.073]], "species": ["Ti", "Ti", "Ti", "Co", "Co", "Co", "Co", "Co", "Co", "Co", "Co", "Co", "Si", "Si", "Si", "Si", "Si", "Ti", "C", "C", "C", "C", "C", "Si", "Si", "Si", "Si", "Si", "C", "C", "C", "C", "C", "Si", "Si", "Si", "Si", "Si", "C", "C", "C", "C", "C", "Si", "Si", "Si", "Si", "Si", "C", "C", "C", "C", "C", "Si", "Si", "Si", "Si", "Si", "C", "C", "C", "C", "C", "Si", "Si", "Si", "Si", "Si", "C", "C", "C", "C", "C", "Si", "Si", "Si", "Si", "Si", "C", "C", "C", "C", "C", "Si", "Si", "Si", "Si", "Si", "C", "C", "C", "C", "C", "Si", "Si", "Si", "Si", "Si", "C", "C", "C", "C", "C", "Si", "Si", "Si", "Si", "Si", "C", "Co", "Ti", "Ti", "Ti", "Co", "Co", "Co", "Co", "Co", "Co", "Co", "Co", "Ti", "Ti", "Ti", "Co", "Co", "Co", "Co", "Co", "Co", "Co", "Co", "Co", "Ti", "Ti", "Ti", "Co", "Co", "Co", "Co", "Co", "Co", "Co", "Co", "Co"], "cartesian_positions_angstrom": [[-0.49, 0.084, -15.506], [-5.667, 0.082, -15.508], [-3.079, 2.741, -15.479], [-3.077, 0.079, -15.438], [-5.643, 2.745, -15.402], [-0.509, 2.744, -15.402], [-4.355, -1.202, -13.631], [-1.806, 1.382, -13.631], [-1.802, 4.124, -13.633], [-4.35, 1.383, -13.631], [-6.919, 1.399, -13.576], [-6.925, -1.265, -13.576], [-0.61, 2.734, -12.401], [-5.542, 2.734, -12.398], [-3.078, 0.121, -12.31], [-5.726, 0.065, -12.279], [-0.428, 0.065, -12.278], [-3.076, 2.832, -12.087], [-4.665, 2.675, -10.453], [-1.489, 2.674, -10.454], [-0.056, 0.005, -10.391], [-6.097, 0.004, -10.391], [-3.077, -0.051, -10.381], [-6.173, 1.772, -9.77], [-7.67, -0.891, -9.769], [-3.076, 1.713, -9.745], [-4.618, -0.903, -9.73], [-1.534, 4.425, -9.731], [-6.158, 1.778, -7.89], [-7.684, -0.886, -7.889], [-3.076, 1.78, -7.884], [-4.611, -0.897, -7.866], [-1.542, 4.43, -7.866], [-1.528, 0.885, -7.24], [-4.624, 0.885, -7.241], [-7.688, 0.884, -7.234], [-6.154, -1.78, -7.234], [-3.076, 3.553, -7.225], [-1.538, 0.888, -5.356], [-6.153, -1.777, -5.351], [-7.688, 0.887, -5.351], [-3.076, 3.549, -5.347], [-4.614, 0.889, -5.356], [-7.689, -0.888, -4.718], [-4.615, -0.889, -4.72], [-6.152, 1.775, -4.718], [-1.536, 4.438, -4.72], [-3.076, 1.774, -4.719], [-7.69, -0.888, -2.836], [-4.614, -0.888, -2.836], [-6.152, 1.776, -2.836], [-1.538, 4.44, -2.836], [-3.076, 1.776, -2.836], [-6.152, 0.0, -2.205], [-3.076, 0.0, -2.205], [-4.614, 2.664, -2.205], [0.0, 0.0, -2.205], [-1.538, 2.664, -2.205], [-6.152, 0.0, -0.312], [-3.076, 0.0, -0.312], [-4.614, 2.664, -0.312], [0.0, 0.0, -0.312], [-1.538, 2.664, -0.312], [-7.69, -0.888, 0.312], [-4.614, -0.888, 0.312], [-6.152, 1.776, 0.312], [-1.538, 4.44, 0.312], [-3.076, 1.776, 0.312], [-7.69, -0.888, 2.199], [-4.614, -0.888, 2.199], [-6.152, 1.776, 2.199], [-1.538, 4.44, 2.199], [-3.076, 1.776, 2.199], [-1.538, 0.888, 2.83], [-6.152, -1.776, 2.83], [-7.69, 0.888, 2.83], [-3.076, 3.552, 2.83], [-4.614, 0.888, 2.83], [-1.546, 0.884, 4.732], [-6.148, -1.764, 4.721], [-7.694, 0.898, 4.722], [-3.073, 3.541, 4.731], [-4.604, 0.887, 4.73], [-7.699, -0.88, 5.33], [-4.599, -0.89, 5.352], [-6.143, 1.785, 5.324], [-1.55, 4.436, 5.361], [-3.074, 1.772, 5.383], [-6.138, 1.786, 7.195], [-0.019, 1.785, 7.206], [-4.588, -0.889, 7.247], [-1.561, 4.436, 7.264], [-3.073, 1.78, 7.312], [-6.148, -0.002, 7.771], [0.0, 5.322, 7.792], [-4.627, 2.674, 7.904], [-1.527, 2.673, 7.927], [-3.078, 0.01, 7.955], [-6.153, -0.03, 9.602], [-7.673, 2.637, 9.633], [-4.658, 2.686, 9.839], [-1.48, 2.682, 9.89], [-3.08, 0.044, 9.929], [-6.209, 1.661, 10.312], [-7.579, -0.983, 10.301], [-4.701, -0.828, 10.451], [-1.449, 4.53, 10.474], [-3.088, 1.919, 10.586], [-7.126, -1.282, 12.125], [-5.73, 0.045, 12.472], [-0.937, 2.823, 12.526], [-3.174, -0.036, 12.546], [-5.49, 2.693, 12.542], [-0.663, -0.039, 12.602], [-3.187, 2.564, 12.792], [-7.068, -1.271, 14.099], [-7.044, 1.326, 14.178], [-4.489, -1.292, 14.245], [-4.501, 1.231, 14.273], [-1.924, 1.248, 14.282], [-1.939, 4.031, 14.306], [-3.222, -0.014, 15.985], [-0.612, 2.649, 15.923], [-5.805, 2.662, 15.903], [-3.219, 2.636, 15.89], [-0.599, 0.005, 15.92], [-5.812, -0.023, 15.927], [-1.923, 1.329, 17.592], [-7.051, 1.324, 17.608], [-4.502, -1.361, 17.591], [-4.502, 1.329, 17.589], [-1.922, 3.975, 17.582], [-7.053, -1.345, 17.617], [-3.217, -0.015, 19.257], [-0.65, 2.655, 19.27], [-5.77, 2.65, 19.279], [-3.21, 2.65, 19.267], [-0.65, -0.015, 19.271], [-5.769, -0.013, 19.279], [-1.931, 1.319, 20.95], [-7.06, 1.321, 20.96], [-4.486, -1.344, 20.963], [-4.486, 1.319, 20.962], [-1.931, 3.984, 20.952], [-7.061, -1.345, 20.96]]}, "structure_relaxed_in_r2scan": {"lattice_angstrom": [[0.0, 5.327, 0.0], [-7.689, -2.664, 0.0], [-2.711, -0.086, 38.182]], "species": ["Ti", "Ti", "Ti", "Co", "Co", "Co", "Co", "Co", "Co", "Co", "Co", "Co", "Si", "Si", "Si", "Si", "Si", "Ti", "C", "C", "C", "C", "C", "Si", "Si", "Si", "Si", "Si", "C", "C", "C", "C", "C", "Si", "Si", "Si", "Si", "Si", "C", "C", "C", "C", "C", "Si", "Si", "Si", "Si", "Si", "C", "C", "C", "C", "C", "Si", "Si", "Si", "Si", "Si", "C", "C", "C", "C", "C", "Si", "Si", "Si", "Si", "Si", "C", "C", "C", "C", "C", "Si", "Si", "Si", "Si", "Si", "C", "C", "C", "C", "C", "Si", "Si", "Si", "Si", "Si", "C", "C", "C", "C", "C", "Si", "Si", "Si", "Si", "Si", "C", "C", "C", "C", "C", "Si", "Si", "Si", "Si", "Si", "C", "Co", "Ti", "Ti", "Ti", "Co", "Co", "Co", "Co", "Co", "Co", "Co", "Co", "Ti", "Ti", "Ti", "Co", "Co", "Co", "Co", "Co", "Co", "Co", "Co", "Co", "Ti", "Ti", "Ti", "Co", "Co", "Co", "Co", "Co", "Co", "Co", "Co", "Co"], "cartesian_positions_angstrom": [[-0.469, 0.074, -15.496], [-5.686, 0.075, -15.496], [-3.073, 2.741, -15.449], [-3.075, 0.078, -15.49], [-5.644, 2.738, -15.409], [-0.508, 2.739, -15.409], [-4.351, -1.203, -13.663], [-1.808, 1.369, -13.659], [-1.802, 4.124, -13.662], [-4.342, 1.37, -13.662], [-6.914, 1.394, -13.593], [-6.928, -1.271, -13.592], [-0.62, 2.73, -12.422], [-5.531, 2.729, -12.422], [-3.076, 0.099, -12.32], [-5.734, 0.056, -12.29], [-0.417, 0.055, -12.29], [-3.075, 2.792, -12.109], [-4.665, 2.674, -10.447], [-1.488, 2.675, -10.447], [-0.063, 0.005, -10.388], [-6.089, 0.006, -10.389], [-3.076, -0.041, -10.376], [-6.173, 1.773, -9.782], [-7.668, -0.891, -9.782], [-3.077, 1.721, -9.757], [-4.613, -0.899, -9.736], [-1.54, 4.429, -9.736], [-6.161, 1.783, -7.887], [-7.682, -0.881, -7.887], [-3.076, 1.784, -7.884], [-4.609, -0.894, -7.859], [-1.544, 4.433, -7.859], [-1.529, 0.888, -7.247], [-4.624, 0.888, -7.247], [-7.689, 0.889, -7.238], [-6.154, -1.775, -7.238], [-3.076, 3.556, -7.227], [-1.538, 0.89, -5.355], [-6.154, -1.776, -5.349], [-7.688, 0.888, -5.349], [-3.076, 3.549, -5.343], [-4.614, 0.89, -5.355], [-7.69, -0.887, -4.72], [-4.615, -0.888, -4.721], [-6.152, 1.777, -4.72], [-1.537, 4.44, -4.721], [-3.076, 1.775, -4.719], [-7.69, -0.888, -2.836], [-4.614, -0.888, -2.836], [-6.152, 1.776, -2.836], [-1.538, 4.44, -2.836], [-3.076, 1.776, -2.836], [-6.152, 0.0, -2.205], [-3.076, 0.0, -2.205], [-4.614, 2.664, -2.205], [0.0, 0.0, -2.205], [-1.538, 2.664, -2.205], [-6.152, 0.0, -0.312], [-3.076, 0.0, -0.312], [-4.614, 2.664, -0.312], [0.0, 0.0, -0.312], [-1.538, 2.664, -0.312], [-7.69, -0.888, 0.312], [-4.614, -0.888, 0.312], [-6.152, 1.776, 0.312], [-1.538, 4.44, 0.312], [-3.076, 1.776, 0.312], [-7.69, -0.888, 2.199], [-4.614, -0.888, 2.199], [-6.152, 1.776, 2.199], [-1.538, 4.44, 2.199], [-3.076, 1.776, 2.199], [-1.538, 0.888, 2.83], [-6.152, -1.776, 2.83], [-7.69, 0.888, 2.83], [-3.076, 3.552, 2.83], [-4.614, 0.888, 2.83], [-1.543, 0.882, 4.726], [-6.146, -1.766, 4.715], [-7.691, 0.894, 4.717], [-3.071, 3.539, 4.722], [-4.601, 0.887, 4.722], [-7.697, -0.884, 5.329], [-4.595, -0.891, 5.346], [-6.14, 1.783, 5.321], [-1.547, 4.432, 5.357], [-3.07, 1.772, 5.377], [-6.132, 1.781, 7.181], [-0.008, 1.776, 7.197], [-4.583, -0.89, 7.229], [-1.552, 4.431, 7.253], [-3.065, 1.779, 7.302], [-6.14, -0.005, 7.764], [0.01, 5.314, 7.792], [-4.623, 2.673, 7.891], [-1.512, 2.668, 7.925], [-3.07, 0.008, 7.943], [-6.14, -0.034, 9.586], [-7.65, 2.623, 9.627], [-4.638, 2.686, 9.81], [-1.463, 2.672, 9.884], [-3.063, 0.044, 9.904], [-6.184, 1.648, 10.32], [-7.554, -0.996, 10.298], [-4.682, -0.832, 10.418], [-1.442, 4.529, 10.463], [-3.079, 1.902, 10.568], [-7.16, -1.271, 12.101], [-5.752, 0.139, 12.504], [-0.956, 2.815, 12.479], [-3.2, -0.102, 12.536], [-5.519, 2.79, 12.508], [-0.7, -0.04, 12.67], [-3.201, 2.511, 12.806], [-7.051, -1.234, 14.121], [-7.076, 1.363, 14.196], [-4.507, -1.306, 14.275], [-4.53, 1.269, 14.31], [-1.926, 1.254, 14.338], [-1.978, 3.984, 14.335], [-3.246, -0.045, 16.008], [-0.614, 2.662, 15.941], [-5.822, 2.695, 15.924], [-3.248, 2.633, 15.966], [-0.618, -0.002, 15.948], [-5.814, 0.002, 15.958], [-1.93, 1.322, 17.627], [-7.06, 1.334, 17.658], [-4.526, -1.356, 17.66], [-4.53, 1.329, 17.647], [-1.926, 3.971, 17.637], [-7.065, -1.333, 17.661], [-3.222, -0.02, 19.335], [-0.659, 2.654, 19.352], [-5.793, 2.664, 19.373], [-3.226, 2.647, 19.324], [-0.663, -0.01, 19.336], [-5.785, -0.002, 19.359], [-1.944, 1.318, 21.015], [-7.08, 1.328, 21.043], [-4.493, -1.342, 21.038], [-4.492, 1.324, 21.038], [-1.944, 3.981, 21.015], [-7.08, -1.341, 21.044]]}}], "notes_on_the_results": {"notes": ["the search could add or remove atoms at the chemical potentials given, as if from a reservoir, and the interface energy includes what that gained; had the two crystals been their only source, with pure elements left over, the same cells would give 1.46 J/m², or less if those elements reacted in turn", "the learned potential has no spin; in r²SCAN the moments were started parallel, and some may have turned over; no other start was tried, though another order may lie lower, and the real crystal may be antiferromagnetic or nonmagnetic"]}, "run_times": ["structure search with the learned potential PET-MAD, 2 runs (80 to 145 atoms): 603 to 738 s each on 16 vCPUs (AMD EPYC).", "r²SCAN relaxation in our DFT code (145 atoms): 1,155 s on 16 vCPUs (Intel Xeon).", "r²SCAN single point in our DFT code (145 atoms): 5,401 s on 16 vCPUs (Intel Xeon).", "r²SCAN relaxation of the bulk contact, strained and unstrained, in our DFT code (4 atoms): 241 s on 4 vCPUs (Intel Xeon)."]}